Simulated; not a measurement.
{"series": "Added O atoms in amorphous InGaZnO₄", "what_changes": "the rate at which its melt was cooled, of whose effect the cells' later ageing undoes a part", "about": "These values are gathered from the members' own records, and the series may have further members that aren't given here. A pair of members is compared in the methods that have both. The methods disagree on it if two put it in opposite orders, each by more than any stated margin, and it's otherwise too close to tell if one is within that margin. Signs are counted likewise. A percentage is null where the mean size is within the margin. Agreement between methods doesn't show that they're right.", "quantities": [{"quantity": "the mean over sites of the barrier of the lowest hop found at charge −2 (the spare oxide ion moves on), in eV", "methods_and_checks": ["Plane-wave PAW DFT in our DFT code, in periodic amorphous cells of about 72 metal atoms that a learned potential quenched and r²SCAN relaxed. r²SCAN found the structures, and the hybrids are single points there. DD-PBE0 has 1/ε∞ of exact exchange, and HISS is a double range-separated hybrid. Each site is an O that was chosen at random, apart from its cell's others. \"HSE06, relaxed\" is no single point, but has each structure converged again in HSE06. At each charge DFT relaxed starting structures about the site. Where a first round of those gave a form of the wanted sort, with an even number of electrons, a learned potential proposed more. The lowest form of that sort was taken, which needn't be the lowest in the cell. Where hops were searched, it then settled, step by step, into any lower minimum that it reaches with its charge kept, either over less than 0.2 eV or, if that minimum is no hop away, by a way no higher than its lowest hop. The film wasn't annealed about it. At −2 the added O is an oxide ion like the rest, and is taken to be the one that is left over when all O are matched to the perfect film's sites by the least movement. At 0 two O are bonded, as a peroxide. The first starts lay within about 3.5 Å of the chosen O, and were followed wherever they relaxed to. The charge −1, which has one hole within 4.2 Å of the added O, was searched from their forms. A single hole counts as trapped if two atoms have at least 0.45 of its spin in r²SCAN, by Hirshfeld's moments. r²SCAN tends to spread a hole, and to distort the film too little about it. It may find none where a hybrid would, and the hybrids' single points may bind one too weakly. That, or a missed form, would make the correlation energy U too low. So a hole was also relaxed in HSE06 directly, with the metals pushed back from one O near the defect, and the spin set there. It began from r²SCAN's lowest minimum, or from the form with no hole, and r²SCAN's starts may include its result. In \"HSE06, relaxed\", levels and comparisons between sites take the lower of the two forms, unless that hole went over 4.2 Å away. Where it's over 0.1 eV the lower, those comparisons leave out the other methods' values that involve this charge, as a film's means always do. They leave out those values in every method where HSE06's hole didn't stay at the defect, and r²SCAN's lies over 0.2 eV above one that spread or went elsewhere. A hop moves the defect by over 1.5 Å, or changes which anions are bonded to each other. It keeps its charge all the way, and in r²SCAN has a barrier back of at least 0.15 eV. Ways on which the charge leaves for a band weren't aimed at, and don't count. An oxide ion often moves by pushing on the next, so any O within 3 Å of it may make that move. But where the spare's own place moves no more than 1.5 Å, it's called a rearrangement, and isn't ranked among the ion's hops. A peroxide's paths were searched without spin, so a lower one on which its two holes part would be missed. A hop's barrier is r²SCAN's highest saddle over the start, with no zero-point energy or correction for images. Where it has several, those within 0.1 eV of that one were tested too, and some lower ones, as where its prefactor is large. So was every saddle at which a peroxide's bond is over 1.6 Å long, or shared with a third O, as the hybrids raise those. Its rate adds the waiting time over any of them that lengthens the wait by a quarter or more in some method. An untested one may still be the slowest. A rate is along that one way, and counts no time in any minimum but the start. A hop's end may fall further. A single hop may be undone, so these aren't the activation energies of diffusion. A hop is a site's lowest of its sort in r²SCAN, even where the defect would sooner ionise. A site has no value where none of that sort was converged, and may have none where its search suggests a lower one, so those that have one needn't be typical. Nor has it one in a method in which the hop is shallow, with a filled level at its start or a counted saddle over the conduction edge or within 0.3 eV of it. Of a site's hops that end with the same sort of bonds among anions, only the lowest counts, and none does where a lower way was left unjoined. Two sites that lead to one form and hop count once. The methods share their sites, so they can agree on a difference that is only the sites' scatter. At 14 sites of seven such defects in two compositions, r²SCAN's search was repeated with about twice the starts and paths. Two, of F and Cl in an O's place, found lower starts and hadn't ended. Of the others' 14 lowest barriers, eight stayed within 0.05 eV, and six fell, by 3 to 23%, so a lower hop is often missed. Converged again in cells four times as large, in r²SCAN at the lower cutoff, 13 barriers moved by 0.06 eV (root mean square; 4% of their mean), and one of them by about 20%. Another, which moves 26 atoms, didn't converge there. At the same structures, 94 r²SCAN barriers, none of them O₂'s, differed in VASP by 0.05 eV (root mean square; 4% of their mean), and the oxide ion's by 9%. Against the RPA at the same structures, 131 barriers of F, Cl, N₂ and the oxide ion differed by 8% in r²SCAN, 4% in HSE06, 5% in DD-PBE0 and 14% in HISS (root mean squares, over their mean of 1.3 eV). But 31 of a peroxide were on average 5% under the RPA's in r²SCAN, and 28% over it in HSE06, 33% in DD-PBE0 and 55% in HISS. These defects' prefactors weren't tested, and nor was the harmonic approximation. We know of no measured barrier or rate that is surely this defect's, so these values are unchecked."], "members": [{"member": "cooled at 3 K/ps", "note": "Over 16 of 16 sites, with a standard error of about 0.07. At 2 of them, in some method and with electrons at the conduction edge, the defect may sooner change its charge.", "r²SCAN": 0.7, "HSE06": 0.71, "DD-PBE0": 0.72, "HISS": 0.75, "HSE06, relaxed": 0.72}, {"member": "cooled at 10 K/ps", "note": "Over 25 of 32 sites, with a standard error of about 0.06. At 4 of them, in some method and with electrons at the conduction edge, the defect may sooner change its charge.", "r²SCAN": 0.83, "HSE06": 0.87, "DD-PBE0": 0.89, "HISS": 0.96, "HSE06, relaxed": 0.87}, {"member": "cooled at 270 K/ps", "note": "Over 14 of 16 sites, with a standard error of about 0.08. At 2 of them, in some method and with electrons at the conduction edge, the defect may sooner change its charge.", "r²SCAN": 0.73, "HSE06": 0.77, "DD-PBE0": 0.79, "HISS": 0.86, "HSE06, relaxed": 0.77}], "agreement": {"margin": 0.12, "all methods": {"on_each_member's_sign": {"agree": 3, "disagree": 0}, "on_each_pair's_order": {"agree": 1, "disagree": 0, "too_close_to_tell": 2}}, "HSE06 against r²SCAN": {"on_each_member's_sign": {"agree": 3, "disagree": 0}, "on_each_pair's_order": {"agree": 1, "disagree": 0, "too_close_to_tell": 2}, "mean_difference": 0.03, "mean_absolute_difference_as_percent_of_the_mean_size": 4.0, "mean_absolute_difference_in_changes_between_members_as_percent_of_their_mean_size": null}, "DD-PBE0 against r²SCAN": {"on_each_member's_sign": {"agree": 3, "disagree": 0}, "on_each_pair's_order": {"agree": 1, "disagree": 0, "too_close_to_tell": 2}, "mean_difference": 0.0467, "mean_absolute_difference_as_percent_of_the_mean_size": 6.2, "mean_absolute_difference_in_changes_between_members_as_percent_of_their_mean_size": null}, "HISS against r²SCAN": {"on_each_member's_sign": {"agree": 3, "disagree": 0}, "on_each_pair's_order": {"agree": 1, "disagree": 0, "too_close_to_tell": 2}, "mean_difference": 0.103, "mean_absolute_difference_as_percent_of_the_mean_size": 13.7, "mean_absolute_difference_in_changes_between_members_as_percent_of_their_mean_size": null}, "HSE06, relaxed against r²SCAN": {"on_each_member's_sign": {"agree": 3, "disagree": 0}, "on_each_pair's_order": {"agree": 1, "disagree": 0, "too_close_to_tell": 2}, "mean_difference": 0.0333, "mean_absolute_difference_as_percent_of_the_mean_size": 4.4, "mean_absolute_difference_in_changes_between_members_as_percent_of_their_mean_size": null}}}, {"quantity": "the mean over sites of log10 of the rate per second of the lowest hop found at charge −2 (the spare oxide ion moves on), at 400 °C", "methods_and_checks": ["Plane-wave PAW DFT in our DFT code, in periodic amorphous cells of about 72 metal atoms that a learned potential quenched and r²SCAN relaxed. r²SCAN found the structures, and the hybrids are single points there. DD-PBE0 has 1/ε∞ of exact exchange, and HISS is a double range-separated hybrid. Each site is an O that was chosen at random, apart from its cell's others. \"HSE06, relaxed\" is no single point, but has each structure converged again in HSE06. At each charge DFT relaxed starting structures about the site. Where a first round of those gave a form of the wanted sort, with an even number of electrons, a learned potential proposed more. The lowest form of that sort was taken, which needn't be the lowest in the cell. Where hops were searched, it then settled, step by step, into any lower minimum that it reaches with its charge kept, either over less than 0.2 eV or, if that minimum is no hop away, by a way no higher than its lowest hop. The film wasn't annealed about it. At −2 the added O is an oxide ion like the rest, and is taken to be the one that is left over when all O are matched to the perfect film's sites by the least movement. At 0 two O are bonded, as a peroxide. The first starts lay within about 3.5 Å of the chosen O, and were followed wherever they relaxed to. The charge −1, which has one hole within 4.2 Å of the added O, was searched from their forms. A single hole counts as trapped if two atoms have at least 0.45 of its spin in r²SCAN, by Hirshfeld's moments. r²SCAN tends to spread a hole, and to distort the film too little about it. It may find none where a hybrid would, and the hybrids' single points may bind one too weakly. That, or a missed form, would make the correlation energy U too low. So a hole was also relaxed in HSE06 directly, with the metals pushed back from one O near the defect, and the spin set there. It began from r²SCAN's lowest minimum, or from the form with no hole, and r²SCAN's starts may include its result. In \"HSE06, relaxed\", levels and comparisons between sites take the lower of the two forms, unless that hole went over 4.2 Å away. Where it's over 0.1 eV the lower, those comparisons leave out the other methods' values that involve this charge, as a film's means always do. They leave out those values in every method where HSE06's hole didn't stay at the defect, and r²SCAN's lies over 0.2 eV above one that spread or went elsewhere. A hop moves the defect by over 1.5 Å, or changes which anions are bonded to each other. It keeps its charge all the way, and in r²SCAN has a barrier back of at least 0.15 eV. Ways on which the charge leaves for a band weren't aimed at, and don't count. An oxide ion often moves by pushing on the next, so any O within 3 Å of it may make that move. But where the spare's own place moves no more than 1.5 Å, it's called a rearrangement, and isn't ranked among the ion's hops. A peroxide's paths were searched without spin, so a lower one on which its two holes part would be missed. A hop's barrier is r²SCAN's highest saddle over the start, with no zero-point energy or correction for images. Where it has several, those within 0.1 eV of that one were tested too, and some lower ones, as where its prefactor is large. So was every saddle at which a peroxide's bond is over 1.6 Å long, or shared with a third O, as the hybrids raise those. Its rate adds the waiting time over any of them that lengthens the wait by a quarter or more in some method. An untested one may still be the slowest. A rate is along that one way, and counts no time in any minimum but the start. A hop's end may fall further. A single hop may be undone, so these aren't the activation energies of diffusion. A hop is a site's lowest of its sort in r²SCAN, even where the defect would sooner ionise. A site has no value where none of that sort was converged, and may have none where its search suggests a lower one, so those that have one needn't be typical. Nor has it one in a method in which the hop is shallow, with a filled level at its start or a counted saddle over the conduction edge or within 0.3 eV of it. Of a site's hops that end with the same sort of bonds among anions, only the lowest counts, and none does where a lower way was left unjoined. Rates are from harmonic transition-state theory with quantum modes and no thermal expansion, times Skodje and Truhlar's tunnelling factor for a parabolic barrier. A prefactor is one saddle's rate divided by exp(−barrier/kT), so it includes the zero-point energy, which the barrier leaves out. Every method's rate has r²SCAN's prefactor, in which any other mode within 15 cm⁻¹ of zero counts as 15. Two sites that lead to one form and hop count once. The methods share their sites, so they can agree on a difference that is only the sites' scatter. At 14 sites of seven such defects in two compositions, r²SCAN's search was repeated with about twice the starts and paths. Two, of F and Cl in an O's place, found lower starts and hadn't ended. Of the others' 14 lowest barriers, eight stayed within 0.05 eV, and six fell, by 3 to 23%, so a lower hop is often missed. Converged again in cells four times as large, in r²SCAN at the lower cutoff, 13 barriers moved by 0.06 eV (root mean square; 4% of their mean), and one of them by about 20%. Another, which moves 26 atoms, didn't converge there. At the same structures, 94 r²SCAN barriers, none of them O₂'s, differed in VASP by 0.05 eV (root mean square; 4% of their mean), and the oxide ion's by 9%. Against the RPA at the same structures, 131 barriers of F, Cl, N₂ and the oxide ion differed by 8% in r²SCAN, 4% in HSE06, 5% in DD-PBE0 and 14% in HISS (root mean squares, over their mean of 1.3 eV). But 31 of a peroxide were on average 5% under the RPA's in r²SCAN, and 28% over it in HSE06, 33% in DD-PBE0 and 55% in HISS. These defects' prefactors weren't tested, and nor was the harmonic approximation. We know of no measured barrier or rate that is surely this defect's, so these values are unchecked."], "members": [{"member": "cooled at 3 K/ps", "note": "Over 15 of 16 sites, with a standard error of about 0.46. At 2 of them, in some method and with electrons at the conduction edge, the defect may sooner change its charge.", "r²SCAN": 7.5, "HSE06": 7.5, "DD-PBE0": 7.4, "HISS": 7.2, "HSE06, relaxed": 7.4}, {"member": "cooled at 10 K/ps", "note": "Over 25 of 32 sites, with a standard error of about 0.45. At 4 of them, in some method and with electrons at the conduction edge, the defect may sooner change its charge.", "r²SCAN": 7.1, "HSE06": 6.8, "DD-PBE0": 6.6, "HISS": 6.1, "HSE06, relaxed": 6.8}, {"member": "cooled at 270 K/ps", "note": "Over 14 of 16 sites, with a standard error of about 0.64. At 2 of them, in some method and with electrons at the conduction edge, the defect may sooner change its charge.", "r²SCAN": 7.3, "HSE06": 7.0, "DD-PBE0": 6.8, "HISS": 6.2, "HSE06, relaxed": 7.0}], "agreement": {"margin": 0.9, "all methods": {"on_each_member's_sign": {"agree": 3, "disagree": 0}, "on_each_pair's_order": {"agree": 0, "disagree": 0, "too_close_to_tell": 3}}, "HSE06 against r²SCAN": {"on_each_member's_sign": {"agree": 3, "disagree": 0}, "on_each_pair's_order": {"agree": 0, "disagree": 0, "too_close_to_tell": 3}, "mean_difference": -0.2, "mean_absolute_difference_as_percent_of_the_mean_size": 2.7, "mean_absolute_difference_in_changes_between_members_as_percent_of_their_mean_size": null}, "DD-PBE0 against r²SCAN": {"on_each_member's_sign": {"agree": 3, "disagree": 0}, "on_each_pair's_order": {"agree": 0, "disagree": 0, "too_close_to_tell": 3}, "mean_difference": -0.367, "mean_absolute_difference_as_percent_of_the_mean_size": 5.0, "mean_absolute_difference_in_changes_between_members_as_percent_of_their_mean_size": null}, "HISS against r²SCAN": {"on_each_member's_sign": {"agree": 3, "disagree": 0}, "on_each_pair's_order": {"agree": 0, "disagree": 0, "too_close_to_tell": 3}, "mean_difference": -0.8, "mean_absolute_difference_as_percent_of_the_mean_size": 11.0, "mean_absolute_difference_in_changes_between_members_as_percent_of_their_mean_size": null}, "HSE06, relaxed against r²SCAN": {"on_each_member's_sign": {"agree": 3, "disagree": 0}, "on_each_pair's_order": {"agree": 0, "disagree": 0, "too_close_to_tell": 3}, "mean_difference": -0.233, "mean_absolute_difference_as_percent_of_the_mean_size": 3.2, "mean_absolute_difference_in_changes_between_members_as_percent_of_their_mean_size": null}}}, {"quantity": "the mean over sites of the barrier of the lowest hop found at charge 0 (the O–O bond passes to another pair of O), in eV", "methods_and_checks": ["Plane-wave PAW DFT in our DFT code, in periodic amorphous cells of about 72 metal atoms that a learned potential quenched and r²SCAN relaxed. r²SCAN found the structures, and the hybrids are single points there. DD-PBE0 has 1/ε∞ of exact exchange, and HISS is a double range-separated hybrid. Each site is an O that was chosen at random, apart from its cell's others. \"HSE06, relaxed\" is no single point, but has each structure converged again in HSE06. At each charge DFT relaxed starting structures about the site. Where a first round of those gave a form of the wanted sort, with an even number of electrons, a learned potential proposed more. The lowest form of that sort was taken, which needn't be the lowest in the cell. Where hops were searched, it then settled, step by step, into any lower minimum that it reaches with its charge kept, either over less than 0.2 eV or, if that minimum is no hop away, by a way no higher than its lowest hop. The film wasn't annealed about it. At −2 the added O is an oxide ion like the rest, and is taken to be the one that is left over when all O are matched to the perfect film's sites by the least movement. At 0 two O are bonded, as a peroxide. The first starts lay within about 3.5 Å of the chosen O, and were followed wherever they relaxed to. The charge −1, which has one hole within 4.2 Å of the added O, was searched from their forms. A single hole counts as trapped if two atoms have at least 0.45 of its spin in r²SCAN, by Hirshfeld's moments. r²SCAN tends to spread a hole, and to distort the film too little about it. It may find none where a hybrid would, and the hybrids' single points may bind one too weakly. That, or a missed form, would make the correlation energy U too low. So a hole was also relaxed in HSE06 directly, with the metals pushed back from one O near the defect, and the spin set there. It began from r²SCAN's lowest minimum, or from the form with no hole, and r²SCAN's starts may include its result. In \"HSE06, relaxed\", levels and comparisons between sites take the lower of the two forms, unless that hole went over 4.2 Å away. Where it's over 0.1 eV the lower, those comparisons leave out the other methods' values that involve this charge, as a film's means always do. They leave out those values in every method where HSE06's hole didn't stay at the defect, and r²SCAN's lies over 0.2 eV above one that spread or went elsewhere. A hop moves the defect by over 1.5 Å, or changes which anions are bonded to each other. It keeps its charge all the way, and in r²SCAN has a barrier back of at least 0.15 eV. Ways on which the charge leaves for a band weren't aimed at, and don't count. An oxide ion often moves by pushing on the next, so any O within 3 Å of it may make that move. But where the spare's own place moves no more than 1.5 Å, it's called a rearrangement, and isn't ranked among the ion's hops. A peroxide's paths were searched without spin, so a lower one on which its two holes part would be missed. A hop's barrier is r²SCAN's highest saddle over the start, with no zero-point energy or correction for images. Where it has several, those within 0.1 eV of that one were tested too, and some lower ones, as where its prefactor is large. So was every saddle at which a peroxide's bond is over 1.6 Å long, or shared with a third O, as the hybrids raise those. Its rate adds the waiting time over any of them that lengthens the wait by a quarter or more in some method. An untested one may still be the slowest. A rate is along that one way, and counts no time in any minimum but the start. A hop's end may fall further. A single hop may be undone, so these aren't the activation energies of diffusion. A hop is a site's lowest of its sort in r²SCAN, even where the defect would sooner ionise. A site has no value where none of that sort was converged, and may have none where its search suggests a lower one, so those that have one needn't be typical. Nor has it one in a method in which the hop is shallow, with a filled level at its start or a counted saddle over the conduction edge or within 0.3 eV of it. Of a site's hops that end with the same sort of bonds among anions, only the lowest counts, and none does where a lower way was left unjoined. Two sites that lead to one form and hop count once. The methods share their sites, so they can agree on a difference that is only the sites' scatter. At 14 sites of seven such defects in two compositions, r²SCAN's search was repeated with about twice the starts and paths. Two, of F and Cl in an O's place, found lower starts and hadn't ended. Of the others' 14 lowest barriers, eight stayed within 0.05 eV, and six fell, by 3 to 23%, so a lower hop is often missed. Converged again in cells four times as large, in r²SCAN at the lower cutoff, 13 barriers moved by 0.06 eV (root mean square; 4% of their mean), and one of them by about 20%. Another, which moves 26 atoms, didn't converge there. At the same structures, 94 r²SCAN barriers, none of them O₂'s, differed in VASP by 0.05 eV (root mean square; 4% of their mean), and the oxide ion's by 9%. Against the RPA at the same structures, 131 barriers of F, Cl, N₂ and the oxide ion differed by 8% in r²SCAN, 4% in HSE06, 5% in DD-PBE0 and 14% in HISS (root mean squares, over their mean of 1.3 eV). But 31 of a peroxide were on average 5% under the RPA's in r²SCAN, and 28% over it in HSE06, 33% in DD-PBE0 and 55% in HISS. These defects' prefactors weren't tested, and nor was the harmonic approximation. We know of no measured barrier or rate that is surely this defect's, so these values are unchecked."], "members": [{"member": "cooled at 3 K/ps", "note": "Over 16 of 16 sites, with a standard error of about 0.07. At 16 of them, in some method and with electrons at the conduction edge, the defect may sooner change its charge.", "r²SCAN": 0.94, "HSE06": 1.33, "DD-PBE0": 1.39, "HISS": 1.64, "HSE06, relaxed": 1.33}, {"member": "cooled at 10 K/ps", "note": "Over 30 of 32 sites, with a standard error of about 0.04. At 30 of them, in some method and with electrons at the conduction edge, the defect may sooner change its charge.", "r²SCAN": 0.93, "HSE06": 1.31, "DD-PBE0": 1.38, "HISS": 1.64, "HSE06, relaxed": 1.31}, {"member": "cooled at 270 K/ps", "note": "Over 16 of 16 sites, with a standard error of about 0.06. At 16 of them, in some method and with electrons at the conduction edge, the defect may sooner change its charge.", "r²SCAN": 1.01, "HSE06": 1.43, "DD-PBE0": 1.51, "HISS": 1.78, "HSE06, relaxed": 1.43}], "agreement": {"margin": 0.09, "all methods": {"on_each_member's_sign": {"agree": 3, "disagree": 0}, "on_each_pair's_order": {"agree": 0, "disagree": 0, "too_close_to_tell": 3}}, "HSE06 against r²SCAN": {"on_each_member's_sign": {"agree": 3, "disagree": 0}, "on_each_pair's_order": {"agree": 0, "disagree": 0, "too_close_to_tell": 3}, "mean_difference": 0.397, "mean_absolute_difference_as_percent_of_the_mean_size": 41.3, "mean_absolute_difference_in_changes_between_members_as_percent_of_their_mean_size": null}, "DD-PBE0 against r²SCAN": {"on_each_member's_sign": {"agree": 3, "disagree": 0}, "on_each_pair's_order": {"agree": 0, "disagree": 0, "too_close_to_tell": 3}, "mean_difference": 0.467, "mean_absolute_difference_as_percent_of_the_mean_size": 48.6, "mean_absolute_difference_in_changes_between_members_as_percent_of_their_mean_size": null}, "HISS against r²SCAN": {"on_each_member's_sign": {"agree": 3, "disagree": 0}, "on_each_pair's_order": {"agree": 0, "disagree": 0, "too_close_to_tell": 3}, "mean_difference": 0.727, "mean_absolute_difference_as_percent_of_the_mean_size": 75.7, "mean_absolute_difference_in_changes_between_members_as_percent_of_their_mean_size": null}, "HSE06, relaxed against r²SCAN": {"on_each_member's_sign": {"agree": 3, "disagree": 0}, "on_each_pair's_order": {"agree": 0, "disagree": 0, "too_close_to_tell": 3}, "mean_difference": 0.397, "mean_absolute_difference_as_percent_of_the_mean_size": 41.3, "mean_absolute_difference_in_changes_between_members_as_percent_of_their_mean_size": null}}}, {"quantity": "the mean over sites of log10 of the rate per second of the lowest hop found at charge 0 (the O–O bond passes to another pair of O), at 400 °C", "methods_and_checks": ["Plane-wave PAW DFT in our DFT code, in periodic amorphous cells of about 72 metal atoms that a learned potential quenched and r²SCAN relaxed. r²SCAN found the structures, and the hybrids are single points there. DD-PBE0 has 1/ε∞ of exact exchange, and HISS is a double range-separated hybrid. Each site is an O that was chosen at random, apart from its cell's others. \"HSE06, relaxed\" is no single point, but has each structure converged again in HSE06. At each charge DFT relaxed starting structures about the site. Where a first round of those gave a form of the wanted sort, with an even number of electrons, a learned potential proposed more. The lowest form of that sort was taken, which needn't be the lowest in the cell. Where hops were searched, it then settled, step by step, into any lower minimum that it reaches with its charge kept, either over less than 0.2 eV or, if that minimum is no hop away, by a way no higher than its lowest hop. The film wasn't annealed about it. At −2 the added O is an oxide ion like the rest, and is taken to be the one that is left over when all O are matched to the perfect film's sites by the least movement. At 0 two O are bonded, as a peroxide. The first starts lay within about 3.5 Å of the chosen O, and were followed wherever they relaxed to. The charge −1, which has one hole within 4.2 Å of the added O, was searched from their forms. A single hole counts as trapped if two atoms have at least 0.45 of its spin in r²SCAN, by Hirshfeld's moments. r²SCAN tends to spread a hole, and to distort the film too little about it. It may find none where a hybrid would, and the hybrids' single points may bind one too weakly. That, or a missed form, would make the correlation energy U too low. So a hole was also relaxed in HSE06 directly, with the metals pushed back from one O near the defect, and the spin set there. It began from r²SCAN's lowest minimum, or from the form with no hole, and r²SCAN's starts may include its result. In \"HSE06, relaxed\", levels and comparisons between sites take the lower of the two forms, unless that hole went over 4.2 Å away. Where it's over 0.1 eV the lower, those comparisons leave out the other methods' values that involve this charge, as a film's means always do. They leave out those values in every method where HSE06's hole didn't stay at the defect, and r²SCAN's lies over 0.2 eV above one that spread or went elsewhere. A hop moves the defect by over 1.5 Å, or changes which anions are bonded to each other. It keeps its charge all the way, and in r²SCAN has a barrier back of at least 0.15 eV. Ways on which the charge leaves for a band weren't aimed at, and don't count. An oxide ion often moves by pushing on the next, so any O within 3 Å of it may make that move. But where the spare's own place moves no more than 1.5 Å, it's called a rearrangement, and isn't ranked among the ion's hops. A peroxide's paths were searched without spin, so a lower one on which its two holes part would be missed. A hop's barrier is r²SCAN's highest saddle over the start, with no zero-point energy or correction for images. Where it has several, those within 0.1 eV of that one were tested too, and some lower ones, as where its prefactor is large. So was every saddle at which a peroxide's bond is over 1.6 Å long, or shared with a third O, as the hybrids raise those. Its rate adds the waiting time over any of them that lengthens the wait by a quarter or more in some method. An untested one may still be the slowest. A rate is along that one way, and counts no time in any minimum but the start. A hop's end may fall further. A single hop may be undone, so these aren't the activation energies of diffusion. A hop is a site's lowest of its sort in r²SCAN, even where the defect would sooner ionise. A site has no value where none of that sort was converged, and may have none where its search suggests a lower one, so those that have one needn't be typical. Nor has it one in a method in which the hop is shallow, with a filled level at its start or a counted saddle over the conduction edge or within 0.3 eV of it. Of a site's hops that end with the same sort of bonds among anions, only the lowest counts, and none does where a lower way was left unjoined. Rates are from harmonic transition-state theory with quantum modes and no thermal expansion, times Skodje and Truhlar's tunnelling factor for a parabolic barrier. A prefactor is one saddle's rate divided by exp(−barrier/kT), so it includes the zero-point energy, which the barrier leaves out. Every method's rate has r²SCAN's prefactor, in which any other mode within 15 cm⁻¹ of zero counts as 15. Two sites that lead to one form and hop count once. The methods share their sites, so they can agree on a difference that is only the sites' scatter. At 14 sites of seven such defects in two compositions, r²SCAN's search was repeated with about twice the starts and paths. Two, of F and Cl in an O's place, found lower starts and hadn't ended. Of the others' 14 lowest barriers, eight stayed within 0.05 eV, and six fell, by 3 to 23%, so a lower hop is often missed. Converged again in cells four times as large, in r²SCAN at the lower cutoff, 13 barriers moved by 0.06 eV (root mean square; 4% of their mean), and one of them by about 20%. Another, which moves 26 atoms, didn't converge there. At the same structures, 94 r²SCAN barriers, none of them O₂'s, differed in VASP by 0.05 eV (root mean square; 4% of their mean), and the oxide ion's by 9%. Against the RPA at the same structures, 131 barriers of F, Cl, N₂ and the oxide ion differed by 8% in r²SCAN, 4% in HSE06, 5% in DD-PBE0 and 14% in HISS (root mean squares, over their mean of 1.3 eV). But 31 of a peroxide were on average 5% under the RPA's in r²SCAN, and 28% over it in HSE06, 33% in DD-PBE0 and 55% in HISS. These defects' prefactors weren't tested, and nor was the harmonic approximation. We know of no measured barrier or rate that is surely this defect's, so these values are unchecked."], "members": [{"member": "cooled at 3 K/ps", "note": "Over 16 of 16 sites, with a standard error of about 0.49. At 16 of them, in some method and with electrons at the conduction edge, the defect may sooner change its charge.", "r²SCAN": 6.3, "HSE06": 3.3, "DD-PBE0": 2.9, "HISS": 1.0, "HSE06, relaxed": 3.3}, {"member": "cooled at 10 K/ps", "note": "Over 30 of 32 sites, with a standard error of about 0.27. At 30 of them, in some method and with electrons at the conduction edge, the defect may sooner change its charge.", "r²SCAN": 6.1, "HSE06": 3.2, "DD-PBE0": 2.7, "HISS": 0.6, "HSE06, relaxed": 3.1}, {"member": "cooled at 270 K/ps", "note": "Over 16 of 16 sites, with a standard error of about 0.40. At 16 of them, in some method and with electrons at the conduction edge, the defect may sooner change its charge.", "r²SCAN": 5.7, "HSE06": 2.5, "DD-PBE0": 1.9, "HISS": -0.1, "HSE06, relaxed": 2.5}], "agreement": {"margin": 0.69, "all methods": {"on_each_member's_sign": {"agree": 1, "disagree": 0, "too_close_to_tell": 2}, "on_each_pair's_order": {"agree": 0, "disagree": 0, "too_close_to_tell": 3}}, "HSE06 against r²SCAN": {"on_each_member's_sign": {"agree": 3, "disagree": 0}, "on_each_pair's_order": {"agree": 0, "disagree": 0, "too_close_to_tell": 3}, "mean_difference": -3.03, "mean_absolute_difference_as_percent_of_the_mean_size": 50.3, "mean_absolute_difference_in_changes_between_members_as_percent_of_their_mean_size": null}, "DD-PBE0 against r²SCAN": {"on_each_member's_sign": {"agree": 3, "disagree": 0}, "on_each_pair's_order": {"agree": 0, "disagree": 0, "too_close_to_tell": 3}, "mean_difference": -3.53, "mean_absolute_difference_as_percent_of_the_mean_size": 58.6, "mean_absolute_difference_in_changes_between_members_as_percent_of_their_mean_size": null}, "HISS against r²SCAN": {"on_each_member's_sign": {"agree": 1, "disagree": 0, "too_close_to_tell": 2}, "on_each_pair's_order": {"agree": 0, "disagree": 0, "too_close_to_tell": 3}, "mean_difference": -5.53, "mean_absolute_difference_as_percent_of_the_mean_size": 91.7, "mean_absolute_difference_in_changes_between_members_as_percent_of_their_mean_size": null}, "HSE06, relaxed against r²SCAN": {"on_each_member's_sign": {"agree": 3, "disagree": 0}, "on_each_pair's_order": {"agree": 0, "disagree": 0, "too_close_to_tell": 3}, "mean_difference": -3.07, "mean_absolute_difference_as_percent_of_the_mean_size": 50.8, "mean_absolute_difference_in_changes_between_members_as_percent_of_their_mean_size": null}}}, {"quantity": "the mean over sites of the level (0/−2) from the conduction edge, in eV", "methods_and_checks": ["Plane-wave PAW DFT in our DFT code, in periodic amorphous cells of about 72 metal atoms that a learned potential quenched and r²SCAN relaxed. r²SCAN found the structures, and the hybrids are single points there. DD-PBE0 has 1/ε∞ of exact exchange, and HISS is a double range-separated hybrid. Each site is an O that was chosen at random, apart from its cell's others. \"HSE06, relaxed\" is no single point, but has each structure converged again in HSE06. At each charge DFT relaxed starting structures about the site. Where a first round of those gave a form of the wanted sort, with an even number of electrons, a learned potential proposed more. The lowest form of that sort was taken, which needn't be the lowest in the cell. Where hops were searched, it then settled, step by step, into any lower minimum that it reaches with its charge kept, either over less than 0.2 eV or, if that minimum is no hop away, by a way no higher than its lowest hop. The film wasn't annealed about it. At −2 the added O is an oxide ion like the rest, and is taken to be the one that is left over when all O are matched to the perfect film's sites by the least movement. At 0 two O are bonded, as a peroxide. The first starts lay within about 3.5 Å of the chosen O, and were followed wherever they relaxed to. The charge −1, which has one hole within 4.2 Å of the added O, was searched from their forms. A single hole counts as trapped if two atoms have at least 0.45 of its spin in r²SCAN, by Hirshfeld's moments. r²SCAN tends to spread a hole, and to distort the film too little about it. It may find none where a hybrid would, and the hybrids' single points may bind one too weakly. That, or a missed form, would make the correlation energy U too low. So a hole was also relaxed in HSE06 directly, with the metals pushed back from one O near the defect, and the spin set there. It began from r²SCAN's lowest minimum, or from the form with no hole, and r²SCAN's starts may include its result. In \"HSE06, relaxed\", levels and comparisons between sites take the lower of the two forms, unless that hole went over 4.2 Å away. Where it's over 0.1 eV the lower, those comparisons leave out the other methods' values that involve this charge, as a film's means always do. They leave out those values in every method where HSE06's hole didn't stay at the defect, and r²SCAN's lies over 0.2 eV above one that spread or went elsewhere. A formation energy has the Fermi level at the same method's conduction edge, counts O from ½O₂ at rest, and has Kumagai and Oba's correction for a charge's images. A level (q/q′) is the Fermi level at which those charges' lowest forms tie. Unless they say otherwise, levels are counted from the same method's conduction edge in the perfect cell, with its atoms at rest, so a positive one is in the band. The valence edge is that cell's highest filled level, and a level under it means that the holes would rather be in the band. Two charges' forms may lie at different places, and what is calculated from both then includes the energy of that move. A site that has no such form, as one that traps nothing, has no value. Two sites that lead to one form count once. The methods share their sites, so they can agree on a difference that is only the sites' scatter. At 30 sites of ten such defects in three compositions, r²SCAN's search was repeated with up to twice the starts and other random shakes. Of their 55 forms, 51 kept their energy within 0.05 eV. The other four differed by 0.3 to 0.5 eV (20 to 35% of r²SCAN's mean gap), two each way, so a search can miss a lower form. In cells four times as large, relaxed again in r²SCAN at the lower cutoff and with no new search, 55 formation energies moved by 0.13 eV, and 39 levels by 0.12 (root mean squares; both about 9% of that gap). Those of charged added O, of two holes and of two trapped electrons moved by up to 0.5. At the same structures, 16 r²SCAN levels differed in VASP by 0.04 eV, and 47 formation energies by 0.08 (root mean squares; 3 and 6% of that gap). From each method's conduction edge, 27 two-electron levels of added O, and of N, F or Cl in an O's place, lay on average 0.60 eV higher in r²SCAN than in the RPA with G₀W₀'s edge, and 0.42 higher in HSE06 (20 and 14% of G₀W₀'s gap). DD-PBE0's and HISS's differed from the RPA's by 2 and 4% of it (root mean squares). No energy or level of this defect in an amorphous film was compared with a measurement, so those and their trends with composition are unchecked. We found no sound measured energy of a peroxide of In, Ga or Zn. In crystals, the enthalpies of making Li₂O₂, SrO₂ and BaO₂ from their metals' oxides and O₂ were compared with measured ones, at 298 K and with r²SCAN's harmonic modes. HSE06's were too high by 0.29 eV for each added O (a root mean square; 49% of their size), which misses our bar of 0.2 eV, DD-PBE0's by 49%, HISS's by 41% and r²SCAN's by 27%. HSE06's changes between metals were off by 17% of the measured changes, within our bar of 50%. HSE06's gap of amorphous InGaZnO₄ is 21% under measured ones, and DD-PBE0's and HISS's are 8 to 9% over."], "members": [{"member": "cooled at 3 K/ps", "note": "Over 16 of 16 sites, with a standard error of about 0.05. Hops were searched at 15 sites, which lets a form settle lower.", "r²SCAN": -0.82, "HSE06": -0.99, "DD-PBE0": -1.39, "HISS": -1.42, "HSE06, relaxed": -1.02}, {"member": "cooled at 10 K/ps", "note": "Over 31 of 32 sites, with a standard error of about 0.04. Hops were searched at 30 sites, which lets a form settle lower.", "r²SCAN": -0.9, "HSE06": -1.07, "DD-PBE0": -1.48, "HISS": -1.49, "HSE06, relaxed": -1.09}, {"member": "cooled at 270 K/ps", "note": "Over 16 of 16 sites, with a standard error of about 0.04. Hops were searched at 15 sites, which lets a form settle lower.", "r²SCAN": -0.92, "HSE06": -1.07, "DD-PBE0": -1.49, "HISS": -1.47, "HSE06, relaxed": -1.1}], "agreement": {"margin": 0.07, "all methods": {"on_each_member's_sign": {"agree": 3, "disagree": 0}, "on_each_pair's_order": {"agree": 0, "disagree": 0, "too_close_to_tell": 3}}, "HSE06 against r²SCAN": {"on_each_member's_sign": {"agree": 3, "disagree": 0}, "on_each_pair's_order": {"agree": 2, "disagree": 0, "too_close_to_tell": 1}, "mean_difference": -0.163, "mean_absolute_difference_as_percent_of_the_mean_size": 18.6, "mean_absolute_difference_in_changes_between_members_as_percent_of_their_mean_size": null}, "DD-PBE0 against r²SCAN": {"on_each_member's_sign": {"agree": 3, "disagree": 0}, "on_each_pair's_order": {"agree": 2, "disagree": 0, "too_close_to_tell": 1}, "mean_difference": -0.573, "mean_absolute_difference_as_percent_of_the_mean_size": 65.2, "mean_absolute_difference_in_changes_between_members_as_percent_of_their_mean_size": null}, "HISS against r²SCAN": {"on_each_member's_sign": {"agree": 3, "disagree": 0}, "on_each_pair's_order": {"agree": 0, "disagree": 0, "too_close_to_tell": 3}, "mean_difference": -0.58, "mean_absolute_difference_as_percent_of_the_mean_size": 65.9, "mean_absolute_difference_in_changes_between_members_as_percent_of_their_mean_size": null}, "HSE06, relaxed against r²SCAN": {"on_each_member's_sign": {"agree": 3, "disagree": 0}, "on_each_pair's_order": {"agree": 1, "disagree": 0, "too_close_to_tell": 2}, "mean_difference": -0.19, "mean_absolute_difference_as_percent_of_the_mean_size": 21.6, "mean_absolute_difference_in_changes_between_members_as_percent_of_their_mean_size": null}}}, {"quantity": "the mean over sites of the level (0/−1) from the conduction edge, in eV", "methods_and_checks": ["Plane-wave PAW DFT in our DFT code, in periodic amorphous cells of about 72 metal atoms that a learned potential quenched and r²SCAN relaxed. r²SCAN found the structures, and the hybrids are single points there. DD-PBE0 has 1/ε∞ of exact exchange, and HISS is a double range-separated hybrid. Each site is an O that was chosen at random, apart from its cell's others. \"HSE06, relaxed\" is no single point, but has each structure converged again in HSE06. At each charge DFT relaxed starting structures about the site. Where a first round of those gave a form of the wanted sort, with an even number of electrons, a learned potential proposed more. The lowest form of that sort was taken, which needn't be the lowest in the cell. Where hops were searched, it then settled, step by step, into any lower minimum that it reaches with its charge kept, either over less than 0.2 eV or, if that minimum is no hop away, by a way no higher than its lowest hop. The film wasn't annealed about it. At −2 the added O is an oxide ion like the rest, and is taken to be the one that is left over when all O are matched to the perfect film's sites by the least movement. At 0 two O are bonded, as a peroxide. The first starts lay within about 3.5 Å of the chosen O, and were followed wherever they relaxed to. The charge −1, which has one hole within 4.2 Å of the added O, was searched from their forms. A single hole counts as trapped if two atoms have at least 0.45 of its spin in r²SCAN, by Hirshfeld's moments. r²SCAN tends to spread a hole, and to distort the film too little about it. It may find none where a hybrid would, and the hybrids' single points may bind one too weakly. That, or a missed form, would make the correlation energy U too low. So a hole was also relaxed in HSE06 directly, with the metals pushed back from one O near the defect, and the spin set there. It began from r²SCAN's lowest minimum, or from the form with no hole, and r²SCAN's starts may include its result. In \"HSE06, relaxed\", levels and comparisons between sites take the lower of the two forms, unless that hole went over 4.2 Å away. Where it's over 0.1 eV the lower, those comparisons leave out the other methods' values that involve this charge, as a film's means always do. They leave out those values in every method where HSE06's hole didn't stay at the defect, and r²SCAN's lies over 0.2 eV above one that spread or went elsewhere. A formation energy has the Fermi level at the same method's conduction edge, counts O from ½O₂ at rest, and has Kumagai and Oba's correction for a charge's images. A level (q/q′) is the Fermi level at which those charges' lowest forms tie. Unless they say otherwise, levels are counted from the same method's conduction edge in the perfect cell, with its atoms at rest, so a positive one is in the band. The valence edge is that cell's highest filled level, and a level under it means that the holes would rather be in the band. Two charges' forms may lie at different places, and what is calculated from both then includes the energy of that move. A site that has no such form, as one that traps nothing, has no value. Two sites that lead to one form count once. The methods share their sites, so they can agree on a difference that is only the sites' scatter. At 30 sites of ten such defects in three compositions, r²SCAN's search was repeated with up to twice the starts and other random shakes. Of their 55 forms, 51 kept their energy within 0.05 eV. The other four differed by 0.3 to 0.5 eV (20 to 35% of r²SCAN's mean gap), two each way, so a search can miss a lower form. In cells four times as large, relaxed again in r²SCAN at the lower cutoff and with no new search, 55 formation energies moved by 0.13 eV, and 39 levels by 0.12 (root mean squares; both about 9% of that gap). Those of charged added O, of two holes and of two trapped electrons moved by up to 0.5. At the same structures, 16 r²SCAN levels differed in VASP by 0.04 eV, and 47 formation energies by 0.08 (root mean squares; 3 and 6% of that gap). From each method's conduction edge, 27 two-electron levels of added O, and of N, F or Cl in an O's place, lay on average 0.60 eV higher in r²SCAN than in the RPA with G₀W₀'s edge, and 0.42 higher in HSE06 (20 and 14% of G₀W₀'s gap). DD-PBE0's and HISS's differed from the RPA's by 2 and 4% of it (root mean squares). No energy or level of this defect in an amorphous film was compared with a measurement, so those and their trends with composition are unchecked. We found no sound measured energy of a peroxide of In, Ga or Zn. In crystals, the enthalpies of making Li₂O₂, SrO₂ and BaO₂ from their metals' oxides and O₂ were compared with measured ones, at 298 K and with r²SCAN's harmonic modes. HSE06's were too high by 0.29 eV for each added O (a root mean square; 49% of their size), which misses our bar of 0.2 eV, DD-PBE0's by 49%, HISS's by 41% and r²SCAN's by 27%. HSE06's changes between metals were off by 17% of the measured changes, within our bar of 50%. HSE06's gap of amorphous InGaZnO₄ is 21% under measured ones, and DD-PBE0's and HISS's are 8 to 9% over."], "members": [{"member": "cooled at 3 K/ps", "note": "Over 16 of 16 sites, with a standard error of about 0.07. Hops were searched at 15 sites, which lets a form settle lower.", "HSE06, relaxed": -0.67}, {"member": "cooled at 10 K/ps", "note": "Over 31 of 32 sites, with a standard error of about 0.07. Hops were searched at 30 sites, which lets a form settle lower.", "HSE06, relaxed": -0.68}, {"member": "cooled at 270 K/ps", "note": "Over 16 of 16 sites, with a standard error of about 0.07. Hops were searched at 15 sites, which lets a form settle lower.", "HSE06, relaxed": -0.8}]}, {"quantity": "the mean over sites of the level (−1/−2) from the conduction edge, in eV", "methods_and_checks": ["Plane-wave PAW DFT in our DFT code, in periodic amorphous cells of about 72 metal atoms that a learned potential quenched and r²SCAN relaxed. r²SCAN found the structures, and the hybrids are single points there. DD-PBE0 has 1/ε∞ of exact exchange, and HISS is a double range-separated hybrid. Each site is an O that was chosen at random, apart from its cell's others. \"HSE06, relaxed\" is no single point, but has each structure converged again in HSE06. At each charge DFT relaxed starting structures about the site. Where a first round of those gave a form of the wanted sort, with an even number of electrons, a learned potential proposed more. The lowest form of that sort was taken, which needn't be the lowest in the cell. Where hops were searched, it then settled, step by step, into any lower minimum that it reaches with its charge kept, either over less than 0.2 eV or, if that minimum is no hop away, by a way no higher than its lowest hop. The film wasn't annealed about it. At −2 the added O is an oxide ion like the rest, and is taken to be the one that is left over when all O are matched to the perfect film's sites by the least movement. At 0 two O are bonded, as a peroxide. The first starts lay within about 3.5 Å of the chosen O, and were followed wherever they relaxed to. The charge −1, which has one hole within 4.2 Å of the added O, was searched from their forms. A single hole counts as trapped if two atoms have at least 0.45 of its spin in r²SCAN, by Hirshfeld's moments. r²SCAN tends to spread a hole, and to distort the film too little about it. It may find none where a hybrid would, and the hybrids' single points may bind one too weakly. That, or a missed form, would make the correlation energy U too low. So a hole was also relaxed in HSE06 directly, with the metals pushed back from one O near the defect, and the spin set there. It began from r²SCAN's lowest minimum, or from the form with no hole, and r²SCAN's starts may include its result. In \"HSE06, relaxed\", levels and comparisons between sites take the lower of the two forms, unless that hole went over 4.2 Å away. Where it's over 0.1 eV the lower, those comparisons leave out the other methods' values that involve this charge, as a film's means always do. They leave out those values in every method where HSE06's hole didn't stay at the defect, and r²SCAN's lies over 0.2 eV above one that spread or went elsewhere. A formation energy has the Fermi level at the same method's conduction edge, counts O from ½O₂ at rest, and has Kumagai and Oba's correction for a charge's images. A level (q/q′) is the Fermi level at which those charges' lowest forms tie. Unless they say otherwise, levels are counted from the same method's conduction edge in the perfect cell, with its atoms at rest, so a positive one is in the band. The valence edge is that cell's highest filled level, and a level under it means that the holes would rather be in the band. Two charges' forms may lie at different places, and what is calculated from both then includes the energy of that move. A site that has no such form, as one that traps nothing, has no value. Two sites that lead to one form count once. The methods share their sites, so they can agree on a difference that is only the sites' scatter. At 30 sites of ten such defects in three compositions, r²SCAN's search was repeated with up to twice the starts and other random shakes. Of their 55 forms, 51 kept their energy within 0.05 eV. The other four differed by 0.3 to 0.5 eV (20 to 35% of r²SCAN's mean gap), two each way, so a search can miss a lower form. In cells four times as large, relaxed again in r²SCAN at the lower cutoff and with no new search, 55 formation energies moved by 0.13 eV, and 39 levels by 0.12 (root mean squares; both about 9% of that gap). Those of charged added O, of two holes and of two trapped electrons moved by up to 0.5. At the same structures, 16 r²SCAN levels differed in VASP by 0.04 eV, and 47 formation energies by 0.08 (root mean squares; 3 and 6% of that gap). From each method's conduction edge, 27 two-electron levels of added O, and of N, F or Cl in an O's place, lay on average 0.60 eV higher in r²SCAN than in the RPA with G₀W₀'s edge, and 0.42 higher in HSE06 (20 and 14% of G₀W₀'s gap). DD-PBE0's and HISS's differed from the RPA's by 2 and 4% of it (root mean squares). No energy or level of this defect in an amorphous film was compared with a measurement, so those and their trends with composition are unchecked. We found no sound measured energy of a peroxide of In, Ga or Zn. In crystals, the enthalpies of making Li₂O₂, SrO₂ and BaO₂ from their metals' oxides and O₂ were compared with measured ones, at 298 K and with r²SCAN's harmonic modes. HSE06's were too high by 0.29 eV for each added O (a root mean square; 49% of their size), which misses our bar of 0.2 eV, DD-PBE0's by 49%, HISS's by 41% and r²SCAN's by 27%. HSE06's changes between metals were off by 17% of the measured changes, within our bar of 50%. HSE06's gap of amorphous InGaZnO₄ is 21% under measured ones, and DD-PBE0's and HISS's are 8 to 9% over."], "members": [{"member": "cooled at 3 K/ps", "note": "Over 16 of 16 sites, with a standard error of about 0.06. Hops were searched at 15 sites, which lets a form settle lower.", "HSE06, relaxed": -1.37}, {"member": "cooled at 10 K/ps", "note": "Over 27 of 32 sites, with a standard error of about 0.04. Hops were searched at 30 sites, which lets a form settle lower.", "HSE06, relaxed": -1.48}, {"member": "cooled at 270 K/ps", "note": "Over 16 of 16 sites, with a standard error of about 0.05. Hops were searched at 15 sites, which lets a form settle lower.", "HSE06, relaxed": -1.4}]}, {"quantity": "the mean over sites of the level (0/−2) over the valence edge, in eV", "methods_and_checks": ["Plane-wave PAW DFT in our DFT code, in periodic amorphous cells of about 72 metal atoms that a learned potential quenched and r²SCAN relaxed. r²SCAN found the structures, and the hybrids are single points there. DD-PBE0 has 1/ε∞ of exact exchange, and HISS is a double range-separated hybrid. Each site is an O that was chosen at random, apart from its cell's others. \"HSE06, relaxed\" is no single point, but has each structure converged again in HSE06. At each charge DFT relaxed starting structures about the site. Where a first round of those gave a form of the wanted sort, with an even number of electrons, a learned potential proposed more. The lowest form of that sort was taken, which needn't be the lowest in the cell. Where hops were searched, it then settled, step by step, into any lower minimum that it reaches with its charge kept, either over less than 0.2 eV or, if that minimum is no hop away, by a way no higher than its lowest hop. The film wasn't annealed about it. At −2 the added O is an oxide ion like the rest, and is taken to be the one that is left over when all O are matched to the perfect film's sites by the least movement. At 0 two O are bonded, as a peroxide. The first starts lay within about 3.5 Å of the chosen O, and were followed wherever they relaxed to. The charge −1, which has one hole within 4.2 Å of the added O, was searched from their forms. A single hole counts as trapped if two atoms have at least 0.45 of its spin in r²SCAN, by Hirshfeld's moments. r²SCAN tends to spread a hole, and to distort the film too little about it. It may find none where a hybrid would, and the hybrids' single points may bind one too weakly. That, or a missed form, would make the correlation energy U too low. So a hole was also relaxed in HSE06 directly, with the metals pushed back from one O near the defect, and the spin set there. It began from r²SCAN's lowest minimum, or from the form with no hole, and r²SCAN's starts may include its result. In \"HSE06, relaxed\", levels and comparisons between sites take the lower of the two forms, unless that hole went over 4.2 Å away. Where it's over 0.1 eV the lower, those comparisons leave out the other methods' values that involve this charge, as a film's means always do. They leave out those values in every method where HSE06's hole didn't stay at the defect, and r²SCAN's lies over 0.2 eV above one that spread or went elsewhere. A formation energy has the Fermi level at the same method's conduction edge, counts O from ½O₂ at rest, and has Kumagai and Oba's correction for a charge's images. A level (q/q′) is the Fermi level at which those charges' lowest forms tie. Unless they say otherwise, levels are counted from the same method's conduction edge in the perfect cell, with its atoms at rest, so a positive one is in the band. The valence edge is that cell's highest filled level, and a level under it means that the holes would rather be in the band. Two charges' forms may lie at different places, and what is calculated from both then includes the energy of that move. A site that has no such form, as one that traps nothing, has no value. Two sites that lead to one form count once. The methods share their sites, so they can agree on a difference that is only the sites' scatter. At 30 sites of ten such defects in three compositions, r²SCAN's search was repeated with up to twice the starts and other random shakes. Of their 55 forms, 51 kept their energy within 0.05 eV. The other four differed by 0.3 to 0.5 eV (20 to 35% of r²SCAN's mean gap), two each way, so a search can miss a lower form. In cells four times as large, relaxed again in r²SCAN at the lower cutoff and with no new search, 55 formation energies moved by 0.13 eV, and 39 levels by 0.12 (root mean squares; both about 9% of that gap). Those of charged added O, of two holes and of two trapped electrons moved by up to 0.5. At the same structures, 16 r²SCAN levels differed in VASP by 0.04 eV, and 47 formation energies by 0.08 (root mean squares; 3 and 6% of that gap). From each method's conduction edge, 27 two-electron levels of added O, and of N, F or Cl in an O's place, lay on average 0.60 eV higher in r²SCAN than in the RPA with G₀W₀'s edge, and 0.42 higher in HSE06 (20 and 14% of G₀W₀'s gap). DD-PBE0's and HISS's differed from the RPA's by 2 and 4% of it (root mean squares). No energy or level of this defect in an amorphous film was compared with a measurement, so those and their trends with composition are unchecked. We found no sound measured energy of a peroxide of In, Ga or Zn. In crystals, the enthalpies of making Li₂O₂, SrO₂ and BaO₂ from their metals' oxides and O₂ were compared with measured ones, at 298 K and with r²SCAN's harmonic modes. HSE06's were too high by 0.29 eV for each added O (a root mean square; 49% of their size), which misses our bar of 0.2 eV, DD-PBE0's by 49%, HISS's by 41% and r²SCAN's by 27%. HSE06's changes between metals were off by 17% of the measured changes, within our bar of 50%. HSE06's gap of amorphous InGaZnO₄ is 21% under measured ones, and DD-PBE0's and HISS's are 8 to 9% over."], "members": [{"member": "cooled at 3 K/ps", "note": "Over 16 of 16 sites, with a standard error of about 0.05. Hops were searched at 15 sites, which lets a form settle lower.", "r²SCAN": 0.65, "HSE06": 1.61, "DD-PBE0": 2.15, "HISS": 2.11, "HSE06, relaxed": 1.64}, {"member": "cooled at 10 K/ps", "note": "Over 31 of 32 sites, with a standard error of about 0.05. Hops were searched at 30 sites, which lets a form settle lower.", "r²SCAN": 0.48, "HSE06": 1.43, "DD-PBE0": 1.97, "HISS": 1.91, "HSE06, relaxed": 1.45}, {"member": "cooled at 270 K/ps", "note": "Over 16 of 16 sites, with a standard error of about 0.06. Hops were searched at 15 sites, which lets a form settle lower.", "r²SCAN": 0.44, "HSE06": 1.41, "DD-PBE0": 1.97, "HISS": 1.9, "HSE06, relaxed": 1.43}], "agreement": {"margin": 0.08, "all methods": {"on_each_member's_sign": {"agree": 3, "disagree": 0}, "on_each_pair's_order": {"agree": 2, "disagree": 0, "too_close_to_tell": 1}}, "HSE06 against r²SCAN": {"on_each_member's_sign": {"agree": 3, "disagree": 0}, "on_each_pair's_order": {"agree": 2, "disagree": 0, "too_close_to_tell": 1}, "mean_difference": 0.96, "mean_absolute_difference_as_percent_of_the_mean_size": 183.4, "mean_absolute_difference_in_changes_between_members_as_percent_of_their_mean_size": 9.5}, "DD-PBE0 against r²SCAN": {"on_each_member's_sign": {"agree": 3, "disagree": 0}, "on_each_pair's_order": {"agree": 2, "disagree": 0, "too_close_to_tell": 1}, "mean_difference": 1.51, "mean_absolute_difference_as_percent_of_the_mean_size": 287.9, "mean_absolute_difference_in_changes_between_members_as_percent_of_their_mean_size": 19.0}, "HISS against r²SCAN": {"on_each_member's_sign": {"agree": 3, "disagree": 0}, "on_each_pair's_order": {"agree": 2, "disagree": 0, "too_close_to_tell": 1}, "mean_difference": 1.45, "mean_absolute_difference_as_percent_of_the_mean_size": 277.1, "mean_absolute_difference_in_changes_between_members_as_percent_of_their_mean_size": 14.3}, "HSE06, relaxed against r²SCAN": {"on_each_member's_sign": {"agree": 3, "disagree": 0}, "on_each_pair's_order": {"agree": 2, "disagree": 0, "too_close_to_tell": 1}, "mean_difference": 0.983, "mean_absolute_difference_as_percent_of_the_mean_size": 187.9, "mean_absolute_difference_in_changes_between_members_as_percent_of_their_mean_size": 9.5}}}, {"quantity": "the mean over sites of the level (0/−1) over the valence edge, in eV", "methods_and_checks": ["Plane-wave PAW DFT in our DFT code, in periodic amorphous cells of about 72 metal atoms that a learned potential quenched and r²SCAN relaxed. r²SCAN found the structures, and the hybrids are single points there. DD-PBE0 has 1/ε∞ of exact exchange, and HISS is a double range-separated hybrid. Each site is an O that was chosen at random, apart from its cell's others. \"HSE06, relaxed\" is no single point, but has each structure converged again in HSE06. At each charge DFT relaxed starting structures about the site. Where a first round of those gave a form of the wanted sort, with an even number of electrons, a learned potential proposed more. The lowest form of that sort was taken, which needn't be the lowest in the cell. Where hops were searched, it then settled, step by step, into any lower minimum that it reaches with its charge kept, either over less than 0.2 eV or, if that minimum is no hop away, by a way no higher than its lowest hop. The film wasn't annealed about it. At −2 the added O is an oxide ion like the rest, and is taken to be the one that is left over when all O are matched to the perfect film's sites by the least movement. At 0 two O are bonded, as a peroxide. The first starts lay within about 3.5 Å of the chosen O, and were followed wherever they relaxed to. The charge −1, which has one hole within 4.2 Å of the added O, was searched from their forms. A single hole counts as trapped if two atoms have at least 0.45 of its spin in r²SCAN, by Hirshfeld's moments. r²SCAN tends to spread a hole, and to distort the film too little about it. It may find none where a hybrid would, and the hybrids' single points may bind one too weakly. That, or a missed form, would make the correlation energy U too low. So a hole was also relaxed in HSE06 directly, with the metals pushed back from one O near the defect, and the spin set there. It began from r²SCAN's lowest minimum, or from the form with no hole, and r²SCAN's starts may include its result. In \"HSE06, relaxed\", levels and comparisons between sites take the lower of the two forms, unless that hole went over 4.2 Å away. Where it's over 0.1 eV the lower, those comparisons leave out the other methods' values that involve this charge, as a film's means always do. They leave out those values in every method where HSE06's hole didn't stay at the defect, and r²SCAN's lies over 0.2 eV above one that spread or went elsewhere. A formation energy has the Fermi level at the same method's conduction edge, counts O from ½O₂ at rest, and has Kumagai and Oba's correction for a charge's images. A level (q/q′) is the Fermi level at which those charges' lowest forms tie. Unless they say otherwise, levels are counted from the same method's conduction edge in the perfect cell, with its atoms at rest, so a positive one is in the band. The valence edge is that cell's highest filled level, and a level under it means that the holes would rather be in the band. Two charges' forms may lie at different places, and what is calculated from both then includes the energy of that move. A site that has no such form, as one that traps nothing, has no value. Two sites that lead to one form count once. The methods share their sites, so they can agree on a difference that is only the sites' scatter. At 30 sites of ten such defects in three compositions, r²SCAN's search was repeated with up to twice the starts and other random shakes. Of their 55 forms, 51 kept their energy within 0.05 eV. The other four differed by 0.3 to 0.5 eV (20 to 35% of r²SCAN's mean gap), two each way, so a search can miss a lower form. In cells four times as large, relaxed again in r²SCAN at the lower cutoff and with no new search, 55 formation energies moved by 0.13 eV, and 39 levels by 0.12 (root mean squares; both about 9% of that gap). Those of charged added O, of two holes and of two trapped electrons moved by up to 0.5. At the same structures, 16 r²SCAN levels differed in VASP by 0.04 eV, and 47 formation energies by 0.08 (root mean squares; 3 and 6% of that gap). From each method's conduction edge, 27 two-electron levels of added O, and of N, F or Cl in an O's place, lay on average 0.60 eV higher in r²SCAN than in the RPA with G₀W₀'s edge, and 0.42 higher in HSE06 (20 and 14% of G₀W₀'s gap). DD-PBE0's and HISS's differed from the RPA's by 2 and 4% of it (root mean squares). No energy or level of this defect in an amorphous film was compared with a measurement, so those and their trends with composition are unchecked. We found no sound measured energy of a peroxide of In, Ga or Zn. In crystals, the enthalpies of making Li₂O₂, SrO₂ and BaO₂ from their metals' oxides and O₂ were compared with measured ones, at 298 K and with r²SCAN's harmonic modes. HSE06's were too high by 0.29 eV for each added O (a root mean square; 49% of their size), which misses our bar of 0.2 eV, DD-PBE0's by 49%, HISS's by 41% and r²SCAN's by 27%. HSE06's changes between metals were off by 17% of the measured changes, within our bar of 50%. HSE06's gap of amorphous InGaZnO₄ is 21% under measured ones, and DD-PBE0's and HISS's are 8 to 9% over."], "members": [{"member": "cooled at 3 K/ps", "note": "Over 16 of 16 sites, with a standard error of about 0.06. Hops were searched at 15 sites, which lets a form settle lower.", "HSE06, relaxed": 1.99}, {"member": "cooled at 10 K/ps", "note": "Over 31 of 32 sites, with a standard error of about 0.07. Hops were searched at 30 sites, which lets a form settle lower.", "HSE06, relaxed": 1.86}, {"member": "cooled at 270 K/ps", "note": "Over 16 of 16 sites, with a standard error of about 0.08. Hops were searched at 15 sites, which lets a form settle lower.", "HSE06, relaxed": 1.73}]}, {"quantity": "the mean over sites of the level (−1/−2) over the valence edge, in eV", "methods_and_checks": ["Plane-wave PAW DFT in our DFT code, in periodic amorphous cells of about 72 metal atoms that a learned potential quenched and r²SCAN relaxed. r²SCAN found the structures, and the hybrids are single points there. DD-PBE0 has 1/ε∞ of exact exchange, and HISS is a double range-separated hybrid. Each site is an O that was chosen at random, apart from its cell's others. \"HSE06, relaxed\" is no single point, but has each structure converged again in HSE06. At each charge DFT relaxed starting structures about the site. Where a first round of those gave a form of the wanted sort, with an even number of electrons, a learned potential proposed more. The lowest form of that sort was taken, which needn't be the lowest in the cell. Where hops were searched, it then settled, step by step, into any lower minimum that it reaches with its charge kept, either over less than 0.2 eV or, if that minimum is no hop away, by a way no higher than its lowest hop. The film wasn't annealed about it. At −2 the added O is an oxide ion like the rest, and is taken to be the one that is left over when all O are matched to the perfect film's sites by the least movement. At 0 two O are bonded, as a peroxide. The first starts lay within about 3.5 Å of the chosen O, and were followed wherever they relaxed to. The charge −1, which has one hole within 4.2 Å of the added O, was searched from their forms. A single hole counts as trapped if two atoms have at least 0.45 of its spin in r²SCAN, by Hirshfeld's moments. r²SCAN tends to spread a hole, and to distort the film too little about it. It may find none where a hybrid would, and the hybrids' single points may bind one too weakly. That, or a missed form, would make the correlation energy U too low. So a hole was also relaxed in HSE06 directly, with the metals pushed back from one O near the defect, and the spin set there. It began from r²SCAN's lowest minimum, or from the form with no hole, and r²SCAN's starts may include its result. In \"HSE06, relaxed\", levels and comparisons between sites take the lower of the two forms, unless that hole went over 4.2 Å away. Where it's over 0.1 eV the lower, those comparisons leave out the other methods' values that involve this charge, as a film's means always do. They leave out those values in every method where HSE06's hole didn't stay at the defect, and r²SCAN's lies over 0.2 eV above one that spread or went elsewhere. A formation energy has the Fermi level at the same method's conduction edge, counts O from ½O₂ at rest, and has Kumagai and Oba's correction for a charge's images. A level (q/q′) is the Fermi level at which those charges' lowest forms tie. Unless they say otherwise, levels are counted from the same method's conduction edge in the perfect cell, with its atoms at rest, so a positive one is in the band. The valence edge is that cell's highest filled level, and a level under it means that the holes would rather be in the band. Two charges' forms may lie at different places, and what is calculated from both then includes the energy of that move. A site that has no such form, as one that traps nothing, has no value. Two sites that lead to one form count once. The methods share their sites, so they can agree on a difference that is only the sites' scatter. At 30 sites of ten such defects in three compositions, r²SCAN's search was repeated with up to twice the starts and other random shakes. Of their 55 forms, 51 kept their energy within 0.05 eV. The other four differed by 0.3 to 0.5 eV (20 to 35% of r²SCAN's mean gap), two each way, so a search can miss a lower form. In cells four times as large, relaxed again in r²SCAN at the lower cutoff and with no new search, 55 formation energies moved by 0.13 eV, and 39 levels by 0.12 (root mean squares; both about 9% of that gap). Those of charged added O, of two holes and of two trapped electrons moved by up to 0.5. At the same structures, 16 r²SCAN levels differed in VASP by 0.04 eV, and 47 formation energies by 0.08 (root mean squares; 3 and 6% of that gap). From each method's conduction edge, 27 two-electron levels of added O, and of N, F or Cl in an O's place, lay on average 0.60 eV higher in r²SCAN than in the RPA with G₀W₀'s edge, and 0.42 higher in HSE06 (20 and 14% of G₀W₀'s gap). DD-PBE0's and HISS's differed from the RPA's by 2 and 4% of it (root mean squares). No energy or level of this defect in an amorphous film was compared with a measurement, so those and their trends with composition are unchecked. We found no sound measured energy of a peroxide of In, Ga or Zn. In crystals, the enthalpies of making Li₂O₂, SrO₂ and BaO₂ from their metals' oxides and O₂ were compared with measured ones, at 298 K and with r²SCAN's harmonic modes. HSE06's were too high by 0.29 eV for each added O (a root mean square; 49% of their size), which misses our bar of 0.2 eV, DD-PBE0's by 49%, HISS's by 41% and r²SCAN's by 27%. HSE06's changes between metals were off by 17% of the measured changes, within our bar of 50%. HSE06's gap of amorphous InGaZnO₄ is 21% under measured ones, and DD-PBE0's and HISS's are 8 to 9% over."], "members": [{"member": "cooled at 3 K/ps", "note": "Over 16 of 16 sites, with a standard error of about 0.06. Hops were searched at 15 sites, which lets a form settle lower.", "HSE06, relaxed": 1.29}, {"member": "cooled at 10 K/ps", "note": "Over 27 of 32 sites, with a standard error of about 0.04. Hops were searched at 30 sites, which lets a form settle lower.", "HSE06, relaxed": 1.09}, {"member": "cooled at 270 K/ps", "note": "Over 16 of 16 sites, with a standard error of about 0.06. Hops were searched at 15 sites, which lets a form settle lower.", "HSE06, relaxed": 1.13}]}, {"quantity": "the mean over sites of the correlation energy U, which is the second electron's level less the first's, in eV", "methods_and_checks": ["Plane-wave PAW DFT in our DFT code, in periodic amorphous cells of about 72 metal atoms that a learned potential quenched and r²SCAN relaxed. r²SCAN found the structures, and the hybrids are single points there. DD-PBE0 has 1/ε∞ of exact exchange, and HISS is a double range-separated hybrid. Each site is an O that was chosen at random, apart from its cell's others. \"HSE06, relaxed\" is no single point, but has each structure converged again in HSE06. At each charge DFT relaxed starting structures about the site. Where a first round of those gave a form of the wanted sort, with an even number of electrons, a learned potential proposed more. The lowest form of that sort was taken, which needn't be the lowest in the cell. Where hops were searched, it then settled, step by step, into any lower minimum that it reaches with its charge kept, either over less than 0.2 eV or, if that minimum is no hop away, by a way no higher than its lowest hop. The film wasn't annealed about it. At −2 the added O is an oxide ion like the rest, and is taken to be the one that is left over when all O are matched to the perfect film's sites by the least movement. At 0 two O are bonded, as a peroxide. The first starts lay within about 3.5 Å of the chosen O, and were followed wherever they relaxed to. The charge −1, which has one hole within 4.2 Å of the added O, was searched from their forms. A single hole counts as trapped if two atoms have at least 0.45 of its spin in r²SCAN, by Hirshfeld's moments. r²SCAN tends to spread a hole, and to distort the film too little about it. It may find none where a hybrid would, and the hybrids' single points may bind one too weakly. That, or a missed form, would make the correlation energy U too low. So a hole was also relaxed in HSE06 directly, with the metals pushed back from one O near the defect, and the spin set there. It began from r²SCAN's lowest minimum, or from the form with no hole, and r²SCAN's starts may include its result. In \"HSE06, relaxed\", levels and comparisons between sites take the lower of the two forms, unless that hole went over 4.2 Å away. Where it's over 0.1 eV the lower, those comparisons leave out the other methods' values that involve this charge, as a film's means always do. They leave out those values in every method where HSE06's hole didn't stay at the defect, and r²SCAN's lies over 0.2 eV above one that spread or went elsewhere. A formation energy has the Fermi level at the same method's conduction edge, counts O from ½O₂ at rest, and has Kumagai and Oba's correction for a charge's images. A level (q/q′) is the Fermi level at which those charges' lowest forms tie. Unless they say otherwise, levels are counted from the same method's conduction edge in the perfect cell, with its atoms at rest, so a positive one is in the band. The valence edge is that cell's highest filled level, and a level under it means that the holes would rather be in the band. Two charges' forms may lie at different places, and what is calculated from both then includes the energy of that move. A site that has no such form, as one that traps nothing, has no value. Two sites that lead to one form count once. The methods share their sites, so they can agree on a difference that is only the sites' scatter. At 30 sites of ten such defects in three compositions, r²SCAN's search was repeated with up to twice the starts and other random shakes. Of their 55 forms, 51 kept their energy within 0.05 eV. The other four differed by 0.3 to 0.5 eV (20 to 35% of r²SCAN's mean gap), two each way, so a search can miss a lower form. In cells four times as large, relaxed again in r²SCAN at the lower cutoff and with no new search, 55 formation energies moved by 0.13 eV, and 39 levels by 0.12 (root mean squares; both about 9% of that gap). Those of charged added O, of two holes and of two trapped electrons moved by up to 0.5. At the same structures, 16 r²SCAN levels differed in VASP by 0.04 eV, and 47 formation energies by 0.08 (root mean squares; 3 and 6% of that gap). From each method's conduction edge, 27 two-electron levels of added O, and of N, F or Cl in an O's place, lay on average 0.60 eV higher in r²SCAN than in the RPA with G₀W₀'s edge, and 0.42 higher in HSE06 (20 and 14% of G₀W₀'s gap). DD-PBE0's and HISS's differed from the RPA's by 2 and 4% of it (root mean squares). No energy or level of this defect in an amorphous film was compared with a measurement, so those and their trends with composition are unchecked. We found no sound measured energy of a peroxide of In, Ga or Zn. In crystals, the enthalpies of making Li₂O₂, SrO₂ and BaO₂ from their metals' oxides and O₂ were compared with measured ones, at 298 K and with r²SCAN's harmonic modes. HSE06's were too high by 0.29 eV for each added O (a root mean square; 49% of their size), which misses our bar of 0.2 eV, DD-PBE0's by 49%, HISS's by 41% and r²SCAN's by 27%. HSE06's changes between metals were off by 17% of the measured changes, within our bar of 50%. HSE06's gap of amorphous InGaZnO₄ is 21% under measured ones, and DD-PBE0's and HISS's are 8 to 9% over."], "members": [{"member": "cooled at 3 K/ps", "note": "Over 16 of 16 sites, with a standard error of about 0.08. Hops were searched at 15 sites, which lets a form settle lower.", "HSE06, relaxed": -0.7}, {"member": "cooled at 10 K/ps", "note": "Over 30 of 32 sites, with a standard error of about 0.08. Hops were searched at 30 sites, which lets a form settle lower.", "HSE06, relaxed": -0.81}, {"member": "cooled at 270 K/ps", "note": "Over 16 of 16 sites, with a standard error of about 0.10. Hops were searched at 15 sites, which lets a form settle lower.", "HSE06, relaxed": -0.6}]}, {"quantity": "the mean over sites of the formation energy at charge 0, in eV", "methods_and_checks": ["Plane-wave PAW DFT in our DFT code, in periodic amorphous cells of about 72 metal atoms that a learned potential quenched and r²SCAN relaxed. r²SCAN found the structures, and the hybrids are single points there. DD-PBE0 has 1/ε∞ of exact exchange, and HISS is a double range-separated hybrid. Each site is an O that was chosen at random, apart from its cell's others. \"HSE06, relaxed\" is no single point, but has each structure converged again in HSE06. At each charge DFT relaxed starting structures about the site. Where a first round of those gave a form of the wanted sort, with an even number of electrons, a learned potential proposed more. The lowest form of that sort was taken, which needn't be the lowest in the cell. Where hops were searched, it then settled, step by step, into any lower minimum that it reaches with its charge kept, either over less than 0.2 eV or, if that minimum is no hop away, by a way no higher than its lowest hop. The film wasn't annealed about it. At −2 the added O is an oxide ion like the rest, and is taken to be the one that is left over when all O are matched to the perfect film's sites by the least movement. At 0 two O are bonded, as a peroxide. The first starts lay within about 3.5 Å of the chosen O, and were followed wherever they relaxed to. The charge −1, which has one hole within 4.2 Å of the added O, was searched from their forms. A single hole counts as trapped if two atoms have at least 0.45 of its spin in r²SCAN, by Hirshfeld's moments. r²SCAN tends to spread a hole, and to distort the film too little about it. It may find none where a hybrid would, and the hybrids' single points may bind one too weakly. That, or a missed form, would make the correlation energy U too low. So a hole was also relaxed in HSE06 directly, with the metals pushed back from one O near the defect, and the spin set there. It began from r²SCAN's lowest minimum, or from the form with no hole, and r²SCAN's starts may include its result. In \"HSE06, relaxed\", levels and comparisons between sites take the lower of the two forms, unless that hole went over 4.2 Å away. Where it's over 0.1 eV the lower, those comparisons leave out the other methods' values that involve this charge, as a film's means always do. They leave out those values in every method where HSE06's hole didn't stay at the defect, and r²SCAN's lies over 0.2 eV above one that spread or went elsewhere. A formation energy has the Fermi level at the same method's conduction edge, counts O from ½O₂ at rest, and has Kumagai and Oba's correction for a charge's images. A level (q/q′) is the Fermi level at which those charges' lowest forms tie. Unless they say otherwise, levels are counted from the same method's conduction edge in the perfect cell, with its atoms at rest, so a positive one is in the band. The valence edge is that cell's highest filled level, and a level under it means that the holes would rather be in the band. Two charges' forms may lie at different places, and what is calculated from both then includes the energy of that move. A site that has no such form, as one that traps nothing, has no value. Two sites that lead to one form count once. The methods share their sites, so they can agree on a difference that is only the sites' scatter. At 30 sites of ten such defects in three compositions, r²SCAN's search was repeated with up to twice the starts and other random shakes. Of their 55 forms, 51 kept their energy within 0.05 eV. The other four differed by 0.3 to 0.5 eV (20 to 35% of r²SCAN's mean gap), two each way, so a search can miss a lower form. In cells four times as large, relaxed again in r²SCAN at the lower cutoff and with no new search, 55 formation energies moved by 0.13 eV, and 39 levels by 0.12 (root mean squares; both about 9% of that gap). Those of charged added O, of two holes and of two trapped electrons moved by up to 0.5. At the same structures, 16 r²SCAN levels differed in VASP by 0.04 eV, and 47 formation energies by 0.08 (root mean squares; 3 and 6% of that gap). From each method's conduction edge, 27 two-electron levels of added O, and of N, F or Cl in an O's place, lay on average 0.60 eV higher in r²SCAN than in the RPA with G₀W₀'s edge, and 0.42 higher in HSE06 (20 and 14% of G₀W₀'s gap). DD-PBE0's and HISS's differed from the RPA's by 2 and 4% of it (root mean squares). No energy or level of this defect in an amorphous film was compared with a measurement, so those and their trends with composition are unchecked. We found no sound measured energy of a peroxide of In, Ga or Zn. In crystals, the enthalpies of making Li₂O₂, SrO₂ and BaO₂ from their metals' oxides and O₂ were compared with measured ones, at 298 K and with r²SCAN's harmonic modes. HSE06's were too high by 0.29 eV for each added O (a root mean square; 49% of their size), which misses our bar of 0.2 eV, DD-PBE0's by 49%, HISS's by 41% and r²SCAN's by 27%. HSE06's changes between metals were off by 17% of the measured changes, within our bar of 50%. HSE06's gap of amorphous InGaZnO₄ is 21% under measured ones, and DD-PBE0's and HISS's are 8 to 9% over."], "members": [{"member": "cooled at 3 K/ps", "note": "Over 16 of 16 sites, with a standard error of about 0.05. Hops were searched at 15 sites, which lets a form settle lower.", "r²SCAN": 0.81, "HSE06": 0.99, "DD-PBE0": 0.97, "HISS": 0.91, "HSE06, relaxed": 0.98}, {"member": "cooled at 10 K/ps", "note": "Over 32 of 32 sites, with a standard error of about 0.04. Hops were searched at 30 sites, which lets a form settle lower.", "r²SCAN": 0.79, "HSE06": 0.97, "DD-PBE0": 0.96, "HISS": 0.89, "HSE06, relaxed": 0.96}, {"member": "cooled at 270 K/ps", "note": "Over 16 of 16 sites, with a standard error of about 0.05. Hops were searched at 15 sites, which lets a form settle lower.", "r²SCAN": 0.72, "HSE06": 0.9, "DD-PBE0": 0.89, "HISS": 0.84, "HSE06, relaxed": 0.89}], "agreement": {"margin": 0.08, "all methods": {"on_each_member's_sign": {"agree": 3, "disagree": 0}, "on_each_pair's_order": {"agree": 0, "disagree": 0, "too_close_to_tell": 3}}, "HSE06 against r²SCAN": {"on_each_member's_sign": {"agree": 3, "disagree": 0}, "on_each_pair's_order": {"agree": 1, "disagree": 0, "too_close_to_tell": 2}, "mean_difference": 0.18, "mean_absolute_difference_as_percent_of_the_mean_size": 23.3, "mean_absolute_difference_in_changes_between_members_as_percent_of_their_mean_size": null}, "DD-PBE0 against r²SCAN": {"on_each_member's_sign": {"agree": 3, "disagree": 0}, "on_each_pair's_order": {"agree": 0, "disagree": 0, "too_close_to_tell": 3}, "mean_difference": 0.167, "mean_absolute_difference_as_percent_of_the_mean_size": 21.6, "mean_absolute_difference_in_changes_between_members_as_percent_of_their_mean_size": null}, "HISS against r²SCAN": {"on_each_member's_sign": {"agree": 3, "disagree": 0}, "on_each_pair's_order": {"agree": 0, "disagree": 0, "too_close_to_tell": 3}, "mean_difference": 0.107, "mean_absolute_difference_as_percent_of_the_mean_size": 13.8, "mean_absolute_difference_in_changes_between_members_as_percent_of_their_mean_size": null}, "HSE06, relaxed against r²SCAN": {"on_each_member's_sign": {"agree": 3, "disagree": 0}, "on_each_pair's_order": {"agree": 1, "disagree": 0, "too_close_to_tell": 2}, "mean_difference": 0.17, "mean_absolute_difference_as_percent_of_the_mean_size": 22.0, "mean_absolute_difference_in_changes_between_members_as_percent_of_their_mean_size": null}}}, {"quantity": "the mean over sites of the formation energy at charge −1, in eV", "methods_and_checks": ["Plane-wave PAW DFT in our DFT code, in periodic amorphous cells of about 72 metal atoms that a learned potential quenched and r²SCAN relaxed. r²SCAN found the structures, and the hybrids are single points there. DD-PBE0 has 1/ε∞ of exact exchange, and HISS is a double range-separated hybrid. Each site is an O that was chosen at random, apart from its cell's others. \"HSE06, relaxed\" is no single point, but has each structure converged again in HSE06. At each charge DFT relaxed starting structures about the site. Where a first round of those gave a form of the wanted sort, with an even number of electrons, a learned potential proposed more. The lowest form of that sort was taken, which needn't be the lowest in the cell. Where hops were searched, it then settled, step by step, into any lower minimum that it reaches with its charge kept, either over less than 0.2 eV or, if that minimum is no hop away, by a way no higher than its lowest hop. The film wasn't annealed about it. At −2 the added O is an oxide ion like the rest, and is taken to be the one that is left over when all O are matched to the perfect film's sites by the least movement. At 0 two O are bonded, as a peroxide. The first starts lay within about 3.5 Å of the chosen O, and were followed wherever they relaxed to. The charge −1, which has one hole within 4.2 Å of the added O, was searched from their forms. A single hole counts as trapped if two atoms have at least 0.45 of its spin in r²SCAN, by Hirshfeld's moments. r²SCAN tends to spread a hole, and to distort the film too little about it. It may find none where a hybrid would, and the hybrids' single points may bind one too weakly. That, or a missed form, would make the correlation energy U too low. So a hole was also relaxed in HSE06 directly, with the metals pushed back from one O near the defect, and the spin set there. It began from r²SCAN's lowest minimum, or from the form with no hole, and r²SCAN's starts may include its result. In \"HSE06, relaxed\", levels and comparisons between sites take the lower of the two forms, unless that hole went over 4.2 Å away. Where it's over 0.1 eV the lower, those comparisons leave out the other methods' values that involve this charge, as a film's means always do. They leave out those values in every method where HSE06's hole didn't stay at the defect, and r²SCAN's lies over 0.2 eV above one that spread or went elsewhere. A formation energy has the Fermi level at the same method's conduction edge, counts O from ½O₂ at rest, and has Kumagai and Oba's correction for a charge's images. A level (q/q′) is the Fermi level at which those charges' lowest forms tie. Unless they say otherwise, levels are counted from the same method's conduction edge in the perfect cell, with its atoms at rest, so a positive one is in the band. The valence edge is that cell's highest filled level, and a level under it means that the holes would rather be in the band. Two charges' forms may lie at different places, and what is calculated from both then includes the energy of that move. A site that has no such form, as one that traps nothing, has no value. Two sites that lead to one form count once. The methods share their sites, so they can agree on a difference that is only the sites' scatter. At 30 sites of ten such defects in three compositions, r²SCAN's search was repeated with up to twice the starts and other random shakes. Of their 55 forms, 51 kept their energy within 0.05 eV. The other four differed by 0.3 to 0.5 eV (20 to 35% of r²SCAN's mean gap), two each way, so a search can miss a lower form. In cells four times as large, relaxed again in r²SCAN at the lower cutoff and with no new search, 55 formation energies moved by 0.13 eV, and 39 levels by 0.12 (root mean squares; both about 9% of that gap). Those of charged added O, of two holes and of two trapped electrons moved by up to 0.5. At the same structures, 16 r²SCAN levels differed in VASP by 0.04 eV, and 47 formation energies by 0.08 (root mean squares; 3 and 6% of that gap). From each method's conduction edge, 27 two-electron levels of added O, and of N, F or Cl in an O's place, lay on average 0.60 eV higher in r²SCAN than in the RPA with G₀W₀'s edge, and 0.42 higher in HSE06 (20 and 14% of G₀W₀'s gap). DD-PBE0's and HISS's differed from the RPA's by 2 and 4% of it (root mean squares). No energy or level of this defect in an amorphous film was compared with a measurement, so those and their trends with composition are unchecked. We found no sound measured energy of a peroxide of In, Ga or Zn. In crystals, the enthalpies of making Li₂O₂, SrO₂ and BaO₂ from their metals' oxides and O₂ were compared with measured ones, at 298 K and with r²SCAN's harmonic modes. HSE06's were too high by 0.29 eV for each added O (a root mean square; 49% of their size), which misses our bar of 0.2 eV, DD-PBE0's by 49%, HISS's by 41% and r²SCAN's by 27%. HSE06's changes between metals were off by 17% of the measured changes, within our bar of 50%. HSE06's gap of amorphous InGaZnO₄ is 21% under measured ones, and DD-PBE0's and HISS's are 8 to 9% over."], "members": [{"member": "cooled at 3 K/ps", "note": "Over 16 of 16 sites, with a standard error of about 0.05. Hops were searched at 15 sites, which lets a form settle lower.", "HSE06, relaxed": 0.31}, {"member": "cooled at 10 K/ps", "note": "Over 28 of 32 sites, with a standard error of about 0.05. Hops were searched at 30 sites, which lets a form settle lower.", "HSE06, relaxed": 0.28}, {"member": "cooled at 270 K/ps", "note": "Over 16 of 16 sites, with a standard error of about 0.09. Hops were searched at 15 sites, which lets a form settle lower.", "HSE06, relaxed": 0.08}]}, {"quantity": "the mean over sites of the formation energy at charge −2, in eV", "methods_and_checks": ["Plane-wave PAW DFT in our DFT code, in periodic amorphous cells of about 72 metal atoms that a learned potential quenched and r²SCAN relaxed. r²SCAN found the structures, and the hybrids are single points there. DD-PBE0 has 1/ε∞ of exact exchange, and HISS is a double range-separated hybrid. Each site is an O that was chosen at random, apart from its cell's others. \"HSE06, relaxed\" is no single point, but has each structure converged again in HSE06. At each charge DFT relaxed starting structures about the site. Where a first round of those gave a form of the wanted sort, with an even number of electrons, a learned potential proposed more. The lowest form of that sort was taken, which needn't be the lowest in the cell. Where hops were searched, it then settled, step by step, into any lower minimum that it reaches with its charge kept, either over less than 0.2 eV or, if that minimum is no hop away, by a way no higher than its lowest hop. The film wasn't annealed about it. At −2 the added O is an oxide ion like the rest, and is taken to be the one that is left over when all O are matched to the perfect film's sites by the least movement. At 0 two O are bonded, as a peroxide. The first starts lay within about 3.5 Å of the chosen O, and were followed wherever they relaxed to. The charge −1, which has one hole within 4.2 Å of the added O, was searched from their forms. A single hole counts as trapped if two atoms have at least 0.45 of its spin in r²SCAN, by Hirshfeld's moments. r²SCAN tends to spread a hole, and to distort the film too little about it. It may find none where a hybrid would, and the hybrids' single points may bind one too weakly. That, or a missed form, would make the correlation energy U too low. So a hole was also relaxed in HSE06 directly, with the metals pushed back from one O near the defect, and the spin set there. It began from r²SCAN's lowest minimum, or from the form with no hole, and r²SCAN's starts may include its result. In \"HSE06, relaxed\", levels and comparisons between sites take the lower of the two forms, unless that hole went over 4.2 Å away. Where it's over 0.1 eV the lower, those comparisons leave out the other methods' values that involve this charge, as a film's means always do. They leave out those values in every method where HSE06's hole didn't stay at the defect, and r²SCAN's lies over 0.2 eV above one that spread or went elsewhere. A formation energy has the Fermi level at the same method's conduction edge, counts O from ½O₂ at rest, and has Kumagai and Oba's correction for a charge's images. A level (q/q′) is the Fermi level at which those charges' lowest forms tie. Unless they say otherwise, levels are counted from the same method's conduction edge in the perfect cell, with its atoms at rest, so a positive one is in the band. The valence edge is that cell's highest filled level, and a level under it means that the holes would rather be in the band. Two charges' forms may lie at different places, and what is calculated from both then includes the energy of that move. A site that has no such form, as one that traps nothing, has no value. Two sites that lead to one form count once. The methods share their sites, so they can agree on a difference that is only the sites' scatter. At 30 sites of ten such defects in three compositions, r²SCAN's search was repeated with up to twice the starts and other random shakes. Of their 55 forms, 51 kept their energy within 0.05 eV. The other four differed by 0.3 to 0.5 eV (20 to 35% of r²SCAN's mean gap), two each way, so a search can miss a lower form. In cells four times as large, relaxed again in r²SCAN at the lower cutoff and with no new search, 55 formation energies moved by 0.13 eV, and 39 levels by 0.12 (root mean squares; both about 9% of that gap). Those of charged added O, of two holes and of two trapped electrons moved by up to 0.5. At the same structures, 16 r²SCAN levels differed in VASP by 0.04 eV, and 47 formation energies by 0.08 (root mean squares; 3 and 6% of that gap). From each method's conduction edge, 27 two-electron levels of added O, and of N, F or Cl in an O's place, lay on average 0.60 eV higher in r²SCAN than in the RPA with G₀W₀'s edge, and 0.42 higher in HSE06 (20 and 14% of G₀W₀'s gap). DD-PBE0's and HISS's differed from the RPA's by 2 and 4% of it (root mean squares). No energy or level of this defect in an amorphous film was compared with a measurement, so those and their trends with composition are unchecked. We found no sound measured energy of a peroxide of In, Ga or Zn. In crystals, the enthalpies of making Li₂O₂, SrO₂ and BaO₂ from their metals' oxides and O₂ were compared with measured ones, at 298 K and with r²SCAN's harmonic modes. HSE06's were too high by 0.29 eV for each added O (a root mean square; 49% of their size), which misses our bar of 0.2 eV, DD-PBE0's by 49%, HISS's by 41% and r²SCAN's by 27%. HSE06's changes between metals were off by 17% of the measured changes, within our bar of 50%. HSE06's gap of amorphous InGaZnO₄ is 21% under measured ones, and DD-PBE0's and HISS's are 8 to 9% over."], "members": [{"member": "cooled at 3 K/ps", "note": "Over 16 of 16 sites, with a standard error of about 0.08. Hops were searched at 15 sites, which lets a form settle lower.", "r²SCAN": -0.84, "HSE06": -0.99, "DD-PBE0": -1.82, "HISS": -1.93, "HSE06, relaxed": -1.06}, {"member": "cooled at 10 K/ps", "note": "Over 27 of 32 sites, with a standard error of about 0.07. Hops were searched at 30 sites, which lets a form settle lower.", "r²SCAN": -0.97, "HSE06": -1.13, "DD-PBE0": -1.95, "HISS": -2.05, "HSE06, relaxed": -1.19}, {"member": "cooled at 270 K/ps", "note": "Over 15 of 16 sites, with a standard error of about 0.10. Hops were searched at 15 sites, which lets a form settle lower.", "r²SCAN": -1.12, "HSE06": -1.25, "DD-PBE0": -2.1, "HISS": -2.13, "HSE06, relaxed": -1.33}], "agreement": {"margin": 0.14, "all methods": {"on_each_member's_sign": {"agree": 3, "disagree": 0}, "on_each_pair's_order": {"agree": 1, "disagree": 0, "too_close_to_tell": 2}}, "HSE06 against r²SCAN": {"on_each_member's_sign": {"agree": 3, "disagree": 0}, "on_each_pair's_order": {"agree": 1, "disagree": 0, "too_close_to_tell": 2}, "mean_difference": -0.147, "mean_absolute_difference_as_percent_of_the_mean_size": 15.0, "mean_absolute_difference_in_changes_between_members_as_percent_of_their_mean_size": 10.7}, "DD-PBE0 against r²SCAN": {"on_each_member's_sign": {"agree": 3, "disagree": 0}, "on_each_pair's_order": {"agree": 2, "disagree": 0, "too_close_to_tell": 1}, "mean_difference": -0.98, "mean_absolute_difference_as_percent_of_the_mean_size": 100.3, "mean_absolute_difference_in_changes_between_members_as_percent_of_their_mean_size": 0.0}, "HISS against r²SCAN": {"on_each_member's_sign": {"agree": 3, "disagree": 0}, "on_each_pair's_order": {"agree": 1, "disagree": 0, "too_close_to_tell": 2}, "mean_difference": -1.06, "mean_absolute_difference_as_percent_of_the_mean_size": 108.5, "mean_absolute_difference_in_changes_between_members_as_percent_of_their_mean_size": 28.6}, "HSE06, relaxed against r²SCAN": {"on_each_member's_sign": {"agree": 3, "disagree": 0}, "on_each_pair's_order": {"agree": 1, "disagree": 0, "too_close_to_tell": 2}, "mean_difference": -0.217, "mean_absolute_difference_as_percent_of_the_mean_size": 22.2, "mean_absolute_difference_in_changes_between_members_as_percent_of_their_mean_size": 3.6}}}]}